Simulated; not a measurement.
{"formula": "Lu5Ga3O", "space_group": "I4/mcm", "property": "electric field gradients and quadrupole couplings", "method": {"name": "r²SCAN", "program": "dft", "known_error": "In our tests on 74 crystals, 83 quadrupole couplings of various elements lay typically 10% from the measured ones, and within 25% four times in five, though small ones can be far off."}, "notes": ["The gradients are for atoms at rest. Vzz is the tensor's principal value of largest size. A coupling is the size of eQVzz/h, for the isotope's tabulated quadrupole moment Q (Stone, IAEA, INDC(NDS)-0833, 2021). A site's number counts its element's sites in the structure's order.", "Spin–orbit coupling is left out, which can move the gradients at and beside Lu. In our tests it moved some heavy elements' by next to nothing, and Bi's in Bi₂Se₃ by over half."], "caution": "Some of these results are doubtful; see the notes after them.", "structure": {"cell": {"a": 7.464, "c": 13.728}, "sites": [["Lu", "4c", 0, 0, 0], ["Lu", "16l", 0.1593, 0.6593, 0.1493], ["Ga", "4a", 0, 0, 0.25], ["Ga", "8h", 0.3739, 0.8739, 0], ["O", "4b", 0, 0.5, 0.25]], "relaxed_in": "r²SCAN", "starting_structure": "a guess, made by putting other elements into another crystal's structure, and relaxing or resizing it with learned potentials"}, "values": {"sites": {"Lu1": {"Vzz_1e21_V_per_m2": 21.5, "asymmetry": 0.0, "isotope": "175Lu", "quadrupole_coupling_size_MHz": 1818, "highest_NQR_line_MHz": 390}, "Lu2": {"Vzz_1e21_V_per_m2": -15.6, "asymmetry": 0.27, "isotope": "175Lu", "quadrupole_coupling_size_MHz": 1316, "highest_NQR_line_MHz": 280}, "Ga1": {"Vzz_1e21_V_per_m2": 3.15, "asymmetry": 0.0, "Vzz_axis": "along c (towards a neighbouring Lu)", "isotope": "69Ga", "quadrupole_coupling_size_MHz": 13.0, "highest_NQR_line_MHz": 6.5}, "Ga2": {"Vzz_1e21_V_per_m2": 7.77, "asymmetry": 0.02, "Vzz_axis": "at right angles to c (towards a neighbouring Ga)", "isotope": "69Ga", "quadrupole_coupling_size_MHz": 32.1, "highest_NQR_line_MHz": 16.1}, "O": {"Vzz_1e21_V_per_m2": 0.45, "asymmetry": 0.0, "isotope": "17O", "quadrupole_coupling_size_MHz": 0.276, "highest_NQR_line_MHz": 0.083}}}, "ground_state": {"method": "r²SCAN", "program": "dft", "energy_above_hull_meV_per_atom": 0, "magnetic_order": "none"}, "notes_on_the_results": {"notes": ["By Löwdin's projections, Ga1's p orbital along the axis of Vzz holds 0.91 electrons, and the two across it 0.98 each on average; Ga2's p orbital along the axis of Vzz holds 0.74 electrons, and the two across it 0.98 each on average. These counts move charge from anions to cations, so they compare only between sites with like neighbours, and to about 0.03 electron. In our tests such counts followed large changes of a gradient, but not always those of about 10%.", "At Lu1, Lu2 and O, a coarser mesh of k-points may change the gradient by up to a quarter, or by 0.04 × 10²¹ V/m² where it is small.", "The remaining notes are on the crystal's structure and ground state.", "The ground state's bands, in r²SCAN, touch or overlap only slightly, and that functional can close a real gap."]}, "run_times": {"this_property": ["r²SCAN single point with electric field gradients, 2 runs (18 atoms): 19 s (245 k-points) and 39 s (600 k-points) on 16 vCPUs (AMD EPYC).", "r²SCAN single point (18 atoms, 245 k-points): 25 s on 16 vCPUs (AMD EPYC).", "Together these used 22 vCPU-minutes."]}}